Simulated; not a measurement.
{"formula": "Zr3Ga2", "space_group": "P4/mbm", "property": "surface energy and work function", "of": {"face": "(1 0 0)", "terminations": ["Zr, with Ga at 0.89 Å beneath it as cut", "Ga, with Zr at 0.40 Å beneath it as cut"]}, "method": {"name": "r²SCAN on a slab", "program": "dft", "known_error": "In our r²SCAN tests on four faces of Fe and Ni, work functions were 0.25 to 1.0 eV too low, and Fe's mean surface energy matched measurement; other magnets' are untested."}, "notes": ["Those differ slightly, which adds to the error of any difference between the runs, and can by itself fail a check.", "The slab was started in the crystal's magnetic order, and no other was tried at the face.", "The surface stress is rough: in our test on one face of a metal, it went from 0.8 to 1.9 N/m with the mesh and the thickness.", "The moments are sizes, for each element's outermost atoms, however deep those lie. Each is within a sphere whose radius is about 0.4 of its atom's shortest bond, so a change in that bond at the face changes the value by that alone.", "The cut breaks 22.0 Zr–Ga (2.90 to 2.91 Å), 18.3 Zr–Zr (3.28 to 3.66 Å) and 3.7 Ga–Ga (2.53 Å) bonds per nm², for the two new faces together.", "The slab's two sides differ, so its energy and stress are their means, and any pair of numbers is in the order of the terminations.", "The slab is bare and stoichiometric. A learned potential (PET-OMat) chose its cut and starting positions, from which r²SCAN relaxed it, with its middle held. A reconstruction may have been missed, and no other thickness was tried.", "The remaining notes are on the crystal's structure and ground state.", "r²SCAN can give a metal moments that are too large, or that the real one lacks, and can choose the wrong order."], "structure": {"cell": {"a": 7.325, "c": 3.726}, "sites": [["Zr", "2a", 0, 0, 0], ["Zr", "4h", 0.1768, 0.6768, 0.5], ["Ga", "4g", 0.3779, 0.8779, 0]], "relaxed_in": "r²SCAN", "starting_structure": "a measured one from the Crystallography Open Database", "slab": {"atoms": 40, "thickness_A": 14.6, "surface_cell": {"a": 7.32, "b": 7.45, "gamma": 90.0}}}, "values": {"mean_surface_energy_J_per_m2": 1.91, "work_function_eV": [3.35, 4.27], "mean_tensile_surface_stress_averaged_over_directions_N_per_m": 1.2, "outer_atoms_move_out_from_slab_middle_A": [{"Zr": -0.19}, {"Ga": -0.07}], "moment_within_spheres_of_topmost_atoms_μB": [{"Zr": 0.76}, {"Zr": 0.0}], "their_moment_within_spheres_in_the_crystal_μB": [{"Zr": 0.57}, {"Zr": 0.0}]}, "ground_state": {"method": "r²SCAN", "program": "dft", "energy_above_hull_meV_per_atom": 0, "magnetic_order": "antiferromagnetic"}, "notes_on_the_results": {"notes": ["Another cut of this face gives 1.9 J/m²."]}, "run_times": {"this_property": ["The learned potential PET-OMat, first guess at the structure, which DFT may not use (20 atoms): 8 s on 4 vCPUs (AMD EPYC).", "The learned potential PET-OMat, screening and relaxations of candidate slabs, 5 runs: from 61 s (at most 96 atoms, 1 face) to 2.0 min (at most 96 atoms, 8 faces) on 16 vCPUs, summing to 7.1 min.", "r²SCAN relaxation in a fixed cell, 4 runs (spin-polarised, cell with vacuum): from 3.3 min (40 atoms, 25 k-points, 6 steps) to 8.8 min (80 atoms, 15 k-points, 5 steps) on 16 vCPUs, summing to 21 min.", "r²SCAN single point, 9 runs (spin-polarised): from 1.9 min (20 atoms, 576 k-points) to 8.8 min (80 atoms, 32 k-points, cell with vacuum) on 16 vCPUs (AMD EPYC), summing to 43 min.", "r²SCAN relaxation in a fixed cell (40 atoms, 20 k-points, spin-polarised, cell with vacuum, 5 steps): 26 min on 16 vCPUs (AMD EPYC).", "r²SCAN relaxation in a fixed cell (80 atoms, 10 k-points, spin-polarised, cell with vacuum, 4 steps): 50 min on 32 vCPUs (AMD EPYC).", "r²SCAN single point (40 atoms, 48 k-points, spin-polarised, cell with vacuum): 22 min on 16 vCPUs (AMD EPYC).", "r²SCAN single point (80 atoms, 24 k-points, spin-polarised, cell with vacuum): 47 min on 32 vCPUs (AMD EPYC).", "Together these used 83 vCPU-hours.", "These runs were for 6 cuts of its faces together."]}}